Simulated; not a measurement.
{"title": "GeH₂ leaving (*Si)GeH₂F, on Si(111), with one H on each top Si atom", "sort": "elimination of a divalent product", "process": "chemical etching, by neutral molecules or atoms in a vacuum, with no ions, light or solvent", "equation": "(*Si)GeH₂F → *SiF + GeH₂(g)", "notation": "A star marks an atom that is bound to the rest of the solid, a dot a dangling bond, and (g) one molecule or atom in the gas.", "surface": "Si(111), with one H on each top Si atom. In place of one H, a further Ge atom with H, H and F was bound to the surface.", "series": [{"series": "A surface atom hands back one end group and leaves with two (the surface: Si(111), with one H on each top Si atom; the site: 1; the atom's end groups: H₂F; the atom's bonds to the solid: 1; the added atom: Ge)", "what_changes": "the group that moves", "here": "F"}, {"series": "A surface atom hands back one end group and leaves with two (the surface: Si(111), with one H on each top Si atom; the site: 1; the atom's bonds to the solid: 1; the added atom: Ge; the group that moves: F)", "what_changes": "the atom's end groups", "here": "H₂F"}, {"series": "A surface atom hands back one end group and leaves with two (the surface: Si(111), with one H on each top Si atom; the site: 1; the atom's end groups: H₂X; the atom's bonds to the solid: 1; the added atom: Ge; the group that moves: X)", "what_changes": "the halogen X", "here": "F"}], "method": {"slab": "The slab was cut from the bulk crystal, with 3 bilayers and an H-capped back. The lowest bilayer and its H are held. For this record DFT relaxed all but the 27 held atoms of the slab's 75 (GeSi₅₄H₁₉F), in a periodic cell of 11.53 by 11.53 Å at 120° (1.15 nm²) that is 25 Å high. The cell's sides and the held atoms' places were set beforehand, with our DFT code, another plane-wave PAW code.", "dft": "Plane-wave PAW DFT in VASP 6.6.1, with a cutoff of 500 eV, a 2×2 mesh of k-points shifted from Γ by 0.5 and 0.5 of a step, Gaussian smearing of 0.01 eV and a dipole correction. Each gas is one molecule in a box, at the same cutoff. The PAW datasets are VASP's F_GW_new, Ge_d, H_GW and Si, whose projectors are applied in real space on slabs. Structures were converged on r²SCAN+rVV10's own forces, to 0.03 eV/Å unless a doubt says otherwise, by our optimiser, in which a learned potential only chooses the next point. Each energy is then a single point from a fresh start, with its total moment held at a whole number. Where a closed shell on a slab had orbitals that polarise easily, or a narrow gap, a start with opposed moments was tried too, and a triplet if that won, if the gap was narrow or, in r²SCAN+rVV10, if one atom had filled and empty levels close together. A molecule with a small gap was tried at other total moments. Other methods began from r²SCAN+rVV10's moments, and on a slab kept an open shell's total. The lowest state is given, and that search can miss a lower one. The values in HSE06-D3(BJ), rev-vdW-DF2 and RPBE are such single points on r²SCAN+rVV10's structures, and not those methods' own minima or saddles. RPBE has no dispersion term, so can put a state that dispersion binds, as it does a large adsorbed molecule, far too high. Short launches in RPBE start each run, seed its spins, and print the charges of r²SCAN+rVV10's orbitals, which they then hold still. Their energies and forces, of which VASP can warn, aren't used. HSE06's exact exchange is on VASP's coarser grid (PRECFOCK = Fast), which by an estimate puts about 1% of such cases off by 0.02 to 0.05 eV, or over 10% of a small value.", "search": "Paths were searched with the potential PET-MAD (PET-MAD-S 1.6, learned from r²SCAN without spin), with D3(BJ) added. From 1 choice of reacting atoms it relaxed 106 poses with the bonds half made, tried to climb from 16 of them to saddles, and drove the bonds from 10 other starts, and found 20 paths, repeats included. 3 of the lowest paths were then tried in DFT. The record gives the lowest, preferring those without side reactions. Each saddle has a negative curvature in DFT, and was followed down on both sides. A lower path, or another reaction altogether, may exist. Beside those counts, a second search from 27 new starts, with another learned potential, offered DFT two further paths. The lowest product was also sought by a second search, from new starts.", "clusters": "A value “on a cluster” is the slab's in HSE06-D3(BJ), plus the named method's less HSE06-D3(BJ)'s on H11FGeSi4, which is cut from each structure around the reacting atoms, with H on its 9 cut bonds. A gas is its own cluster. Those runs are PySCF's, all-electron and scalar-relativistic (X2C), with density fitting and no counterpoise correction. The functionals are in x2c-TZVPPall with added diffuse functions, and the VV10 and rVV10 terms are evaluated on densities that were converged without them. CCSD(T) is on restricted Hartree–Fock orbitals in x2c-TZVPPall, with a frozen core, and without the empty natural orbitals that MP2 and HSE06 hardly fill. MP2 adds those orbitals and the step to x2c-QZVPPall with diffuse functions, without extrapolating. Whatever the cluster leaves out, such as most of a molecule's binding by dispersion, stays the hybrid's. As a test of the cut, the change from r²SCAN+rVV10 to HSE06-D3(BJ) in the reaction energy differs by 0.13 eV between cluster and slab, or 8% of that value. In six steps of deposition, ωB97M-V's values on a cluster lay a mean 0.07 eV (6%) from its values on the whole slab in our DFT code, mostly binding more, and 0.19 eV (25%) for one adsorption.", "zero_point_terms": "They are harmonic, from the vibrations of 8 atoms at and around the reacting bonds, with all the others held. DFT's are from central differences of 0.03 Å, which soften the turning of an X–H, so that a free H₂'s or HF's reads up to about 200i cm⁻¹. "}, "known_errors": ["Against seven measured activation energies of eliminations from silanes, halodisilanes and germanes in the gas, r²SCAN+rVV10 with zero-point terms was off by 0.18 eV on average (8%), and missed our mark on the changes between like reactions (0.28 eV off, or about 100% of their mean size). On those molecules ωB97M-V (7%) and CCSD(T) (5%) met our marks. Taking SiF₂, SiCl₂, GeCl₂ or GeBr₂ out of a whole dimer on a perfect (100) terrace needed about twice the energy that their measured desorption temperatures imply (2.1 eV or 93% more, for an assumed prefactor of 10¹⁴ per second), which missed our mark, so a real face probably loses them by another route. These checks, and any counts of repeated searches, are from calculations in our DFT code, another code. The quickest 26 of 28 steps that were searched afresh in both codes had the same sort of outcome, though in one a search found only a part of the path. Their r²SCAN+rVV10 barriers and other energies differed by a mean 0.018 eV (under 2%), and by at most 0.05 eV but for two reaction energies (0.13 and 0.28 eV), whose searches probably found different products. The other 2 weren't compared.", "In a random 44 steps with a whole barrier, a harder search from another seed moved that by a mean 0.04 eV (3%), and lowered no highest saddle by over 0.05 eV, but in two it found only a barrier 0.3 or 0.5 eV (5 or 48%) higher. Of eight with a partial or stray path, it lowered one by 1.05 eV (75% of those barriers' mean). Of 11 with no barrier, it gave a saddle in one. ", "Energies are electronic ones, extrapolated to no smearing, with no zero-point, thermal or entropy terms and no spin–orbit coupling. They hold for this slab and coverage, and the slab's size wasn't varied for this case."], "reacting_bonds": {"mechanism_searched": "The reacting Ge atom hands F to the Si atom below it, and leaves.", "site_and_mechanism": "directly", "bonds_to_form": ["Si46–F75"], "bonds_to_break": ["Ge72–F75", "Ge72–Si46"]}, "outcome": "One saddle was found on the path. After that the new bonds are made, but what leaves had to be dragged off, and fell back when it was let go, so the path's end is no minimum. The path's end lies 0.05 eV above the saddle, so the whole step needs more than its barrier. The step's largest rise is from the surface before the step to the products apart.", "values": [{"quantity": "barrier, for a part of the step", "definition": "The energy of the saddle less that of the surface before the step.", "eV": {"r²SCAN+rVV10": 1.46, "CCSD(T) on a cluster": 1.6, "HSE06-D3(BJ)": 1.59, "rev-vdW-DF2": 1.29, "RPBE": 1.41, "ωB97M-V on a cluster": 1.45}, "agreement": "The slab's 3 methods with dispersion span 0.30 eV, or 21% of r²SCAN+rVV10's value.", "zero_point_term_to_add_eV": {"r²SCAN+rVV10": -0.06}}, {"quantity": "largest rise", "definition": "Each method's own largest rise from one state to a later one, between the reactants and the products, among the states that it calculated. In r²SCAN+rVV10 it's from the surface before the step to the products apart.", "eV": {"r²SCAN+rVV10": 1.66, "CCSD(T) on a cluster": 1.6, "HSE06-D3(BJ)": 1.75, "rev-vdW-DF2": 1.47, "RPBE": 1.41, "ωB97M-V on a cluster": 1.46}, "agreement": "The slab's 3 methods with dispersion span 0.28 eV, or 17% of r²SCAN+rVV10's value.", "zero_point_term_to_add_eV": {"r²SCAN+rVV10": -0.14}}, {"quantity": "reaction energy", "definition": "The energy of the products apart less that of the surface before the step. It's negative where the step releases energy. The surface after is the lowest of 2 relaxed forms.", "eV": {"r²SCAN+rVV10": 1.66, "CCSD(T) on a cluster": 1.53, "HSE06-D3(BJ)": 1.75, "rev-vdW-DF2": 1.47, "RPBE": 1.06, "ωB97M-V on a cluster": 1.46}, "agreement": "The slab's 3 methods with dispersion agree on the sign, and span 0.28 eV, or 17% of r²SCAN+rVV10's value. RPBE, without dispersion, has the same sign as r²SCAN+rVV10.", "zero_point_term_to_add_eV": {"r²SCAN+rVV10": -0.14}}], "notes": ["Where two minima follow each other on the path, the saddle between them wasn't located. They can differ in conformation or in bonding.", "A separate search over sites and conformers found no product of this equation alone that lies more than 0.05 eV below this path's.", "No rate is given, since the barrier or the vibrations that were calculated don't support one."], "states": {"about": "All of these are r²SCAN+rVV10's, unless a key names another method. An atom's number is its place in the cell, and a bonded neighbour is any atom within about 1.3 times the sum of the covalent radii, which at a saddle can be a mere contact. Energies count from the surface before the step, with any arriving gas far away. An imaginary wavenumber is from DFT's curvature along a direction that the optimiser's model gave, so its size is roughly a lower limit. Stiff vibrations are the harmonic ones above 1300 cm⁻¹, of the atoms around the reacting bonds alone. A slab's gap and edges are those of the whole thin slab at its k-points, surface states and underside included, so they aren't the material's own. Those points omit Γ, so they can overstate even the slab's gap, and serve only to compare states. Where a molecule has no bound empty level, its LUMO is a state of its box. The dipole is the whole cell's, and is positive where its positive end is on top. Bader's charges are left out where their basins were doubtful, and on a slab with covalent bonds between like atoms, where their signs can mislead. Hirshfeld's are on another scale, and are usually several times smaller. ", "in_order": [{"state": "the surface before the step", "is": "a minimum", "energy_eV": 0.0, "lengths_Å": {"Si46–F75": 3.29, "Ge72–F75": 1.76, "Ge72–Si46": 2.38}, "stiff_vibrations_per_cm": [2107, 2125], "bonded_neighbours_Å": {"Si46": "Si43 2.35, Si45 2.35, Si37 2.35, Ge72 2.38", "Ge72": "H74 1.53, H73 1.53, F75 1.76, Si46 2.38", "F75": "Ge72 1.76"}, "hirshfeld_charges_e": {"Si46": 0.0, "Ge72": 0.32, "F75": -0.24}, "gap_eV": {"r²SCAN+rVV10": 1.43, "HSE06-D3(BJ)": 1.85}, "band_edges_from_the_vacuum_eV": {"r²SCAN+rVV10": {"highest_filled": -5.24, "lowest_empty": -3.81}, "HSE06-D3(BJ)": {"highest_filled": -5.49, "lowest_empty": -3.63}}, "dipole_e_Å": -0.12}, {"state": "the path's start", "is": "a minimum", "energy_eV": 0.0, "lengths_Å": {"Si46–F75": 3.27, "Ge72–F75": 1.76, "Ge72–Si46": 2.37}}, {"state": "the saddle", "is": "a saddle", "energy_eV": 1.46, "lengths_Å": {"Si46–F75": 1.82, "Ge72–F75": 2.04, "Ge72–Si46": 2.66}, "angles_deg": {"Ge72–F75–Si46": 87, "Ge72–Si46–F75": 50}, "stiff_vibrations_per_cm": [1983, 2016], "bonded_neighbours_Å": {"Si46": "F75 1.82, Si45 2.35, Si43 2.35, Si37 2.37", "Ge72": "H74 1.56, H73 1.56, F75 2.04", "F75": "Si46 1.82, Ge72 2.04"}, "hirshfeld_charges_e": {"Si46": 0.11, "Ge72": 0.24, "F75": -0.14}, "gap_eV": {"r²SCAN+rVV10": 1.41, "HSE06-D3(BJ)": 1.83}, "dipole_e_Å": 0.01}, {"state": "intermediate 1", "is": "a minimum", "energy_eV": 1.18, "lengths_Å": {"Si46–F75": 1.67, "Ge72–F75": 2.24, "Ge72–Si46": 3.5}}, {"state": "the path's end", "is": "no minimum, but the point to which the atoms were dragged", "energy_eV": 1.51, "lengths_Å": {"Si46–F75": 1.63, "Ge72–F75": 3.47, "Ge72–Si46": 5.0}}, {"state": "the surface after the step", "is": "a minimum", "lengths_Å": {"Si46–F75": 1.62}, "bonded_neighbours_Å": {"Si46": "F75 1.62, Si37 2.35, Si45 2.35, Si43 2.35", "F75": "Si46 1.62"}, "hirshfeld_charges_e": {"Si46": 0.17, "F75": -0.2}, "gap_eV": {"r²SCAN+rVV10": 1.42, "HSE06-D3(BJ)": 1.84}, "band_edges_from_the_vacuum_eV": {"r²SCAN+rVV10": {"highest_filled": -5.25, "lowest_empty": -3.83}, "HSE06-D3(BJ)": {"highest_filled": -5.5, "lowest_empty": -3.66}}, "dipole_e_Å": -0.13}, {"state": "the leaving gas", "is": "a molecule of GeH₂", "stiff_vibrations_per_cm": [1907, 1920], "bonded_neighbours_Å": {"Ge72": "H74 1.59, H73 1.59"}, "hirshfeld_charges_e": {"Ge72": 0.23}, "homo_lumo_gap_eV": {"r²SCAN+rVV10": 2.45, "HSE06-D3(BJ)": 3.16}}]}, "structures": {"about": "Positions in Å of the reacting groups and the atoms that hold them, with the vacuum along +z. The minima and saddles are r²SCAN+rVV10's. The slab is periodic in its plane, so two bonded atoms may be printed a cell apart.", "the path's start": "Si37 5.78 5.56 13.75; Si43 1.91 5.55 13.76; Si45 3.84 2.21 13.76; Si46 3.85 4.44 14.48; Ge72 3.79 4.41 16.86; H73 4.90 3.60 17.54; H74 3.61 5.76 17.55; F75 2.31 3.52 17.22", "the saddle": "Si37 5.72 5.52 13.77; Si43 1.90 5.55 13.76; Si45 3.84 2.20 13.76; Si46 3.78 4.40 14.57; Ge72 4.58 4.82 17.07; H73 4.92 3.62 18.00; H74 3.76 5.70 18.05; F75 2.98 3.95 16.14", "the surface after the step": "Si37 5.77 5.55 13.76; Si43 1.92 5.55 13.76; Si45 3.84 2.21 13.76; Si46 3.85 4.44 14.50; F75 3.85 4.44 16.12"}, "run_times": ["relaxations with the learned potential PET-MAD and D3(BJ) (75 atoms): 74 s on 8 vCPUs (AMD EPYC).", "search for the step's paths with the learned potential PET-MAD and D3(BJ) (75 atoms): 448 s on 16 vCPUs (AMD EPYC).", "starts for a second search with the learned potential PET-MAD and D3(BJ) (75 atoms): 151 s on 8 vCPUs (AMD EPYC).", "searches for saddles and their ends with a learned potential, and not DFT (75 atoms): 34 s on one shared H100.", "single points on a second search's paths with the learned potential PET-MAD and D3(BJ) (75 atoms): 54 s on 4 vCPUs (AMD EPYC).", "search for the lowest product with the learned potential PET-MAD and D3(BJ) (75 atoms): 98 s on 16 vCPUs (AMD EPYC).", "first guesses at the step's saddles with the learned potential PET-MAD and D3(BJ) (75 atoms): 156 s on 16 vCPUs (AMD EPYC).", "relaxations with a learned potential, and not DFT (72 atoms): 6 s on one shared H100.", "checks of the proposed structures with the learned potential PET-MAD and D3(BJ) (75 atoms): 23 s on 8 vCPUs (AMD EPYC).", "single points of a molecule or a capped cluster in HSE06-D3(BJ), ωB97M-V, r²SCAN+rVV10, in a triple-zeta basis, in PySCF, 4 runs (3 to 17 atoms): 13 to 141 s each on 8 vCPUs (AMD EPYC).", "CCSD(T) of a molecule or a capped cluster in a triple-zeta basis, with MP2 in a quadruple-zeta one, in PySCF, 2 runs (17 atoms): 348 to 353 s each on 16 vCPUs (AMD EPYC).", "CCSD(T) of a molecule or a capped cluster in a triple-zeta basis, with MP2 in a quadruple-zeta one, in PySCF, 2 runs (3 to 14 atoms): 12 to 128 s each on 8 vCPUs (AMD EPYC)."]}